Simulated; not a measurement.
{"formula": "Al2SiTe", "space_group": "I-42d", "property": "lattice thermal conductivity", "of": {"temperature_K": 300}, "method": {"name": "the phonons' Boltzmann equation with three-phonon, four-phonon and isotope scattering, and wave-like tunnelling between branches, on forces from r²SCAN+rVV10", "program": "The DFT code, phono3py 4.13 and FourPhonon 1.3, with our own scripts for the force constants", "known_error": "In our test of r²SCAN near 300 K on 44 crystals that are bonded in three dimensions, it lay typically 13% above single crystals' measured values and 50% above polycrystals', and one in ten was off by a factor of 2."}, "notes": ["The crystal is taken as perfectly ordered, and any mixing of its elements on one kind of site, as in a solid solution, would usually lower the conductivity, and greatly if their masses differ widely.", "The conductivity is a mean over directions, for the perfect lattice as it is at 0 K, whether or not that survives to this temperature.", "The force constants were fitted to the forces in 140 randomly displaced supercells, with Born charges found by perturbation theory with r²SCAN.", "The strongest bonds set the cubic forces' share, which says little of a loosely held atom.", "The carriers' medians are weighted by the heat that each mode carries, and that of the free path needn't be the product of the other two. These medians follow whichever modes still carry the heat, so more scattering can raise them.", "Branches are counted from the lowest at each wavevector.", "The phonons' mesh has 1,210 wavevectors, and a listed mode's share of the heat is that of all its equivalent wavevectors together. The modes nearest Γ also stand for the longer waves that the mesh misses, so their shares, and those of the lowest frequencies, depend on the mesh.", "Tunnelling between branches is in the conductivity, and is left out of the shares of the heat and of the medians.", "The grains' walls are taken to scatter every phonon. The values by axis within one grain have the bulk crystal's tunnelling.", "Wavevectors q are in the reciprocal axes of the conventional cell.", "The values leave out spin–orbit coupling.", "The remaining notes are on the crystal's structure and ground state.", "The gap in r²SCAN+rVV10 is typically 20 to 30% too narrow, by our tests.", "With spin–orbit coupling a gap in r²SCAN+rVV10 is usually too narrow, so it needn't be nearer the real one than the gap without."], "structure": {"cell": {"a": 5.941, "c": 11.883}, "sites": [["Al", "8d", 0.2047, 0.25, 0.125], ["Si", "4a", 0, 0, 0], ["Te", "4b", 0, 0, 0.5]], "relaxed_in": "r²SCAN+rVV10", "starting_structure": "a calculated one from the Alexandria database"}, "values": {"conductivity_W_per_m_K": 16, "conductivity_by_axis_W_per_m_K": {"a": 17, "b": 17, "c": 15}, "isotopically_pure_conductivity_W_per_m_K": 17, "conductivity_in_100_nm_grains_W_per_m_K": 6.0, "conductivity_by_axis_within_one_100_nm_grain_W_per_m_K": {"a": 6.4, "b": 6.4, "c": 5.3}, "frequency_below_which_heat_is_carried_in_100_nm_grains_cm-1": {"50%": 67, "90%": 149}, "percent_of_heat_by_the_lowest_three_branches_in_100_nm_grains": 60, "lattice_thermal_diffusivity_mm2_per_s": 12, "isochoric_heat_capacity_MJ_per_m3_K": 1.39, "heat_carriers": {"median_free_path_nm": 190, "median_speed_km_per_s": 2.6, "median_lifetime_ps": 76, "percent_of_heat_capacity_that_carries_half_the_heat": 0.88}, "frequency_below_which_heat_is_carried_cm-1": {"50%": 42, "90%": 93}, "percent_of_heat_by_frequency_cm-1": {"0 to 20": 18, "20 to 40": 27, "40 to 60": 24, "60 to 80": 15, "80 to 100": 8, "100 to 120": 1, "120 to 140": 2, "over 140": 5}, "percent_of_heat_by_branch": {"1": 37, "2": 25, "3": 20, "4": 3, "5": 4, "6": 3, "7 to 24": 8}, "modes_that_carry_the_most_heat": [{"branch": 3, "at": "q = (1/11, 0, 0)", "equivalent_wavevectors": 4, "frequency_cm-1": 26, "speed_km_per_s": 5.1, "lifetime_ps": 310, "percent_of_heat": 5.8}, {"branch": 1, "at": "q = (1/11, 0, 1/5)", "equivalent_wavevectors": 8, "frequency_cm-1": 19, "speed_km_per_s": 2.5, "lifetime_ps": 620, "percent_of_heat": 5.2}, {"branch": 2, "at": "q = (1/11, 0, 0)", "equivalent_wavevectors": 4, "frequency_cm-1": 18, "speed_km_per_s": 3.4, "lifetime_ps": 600, "percent_of_heat": 5.0}, {"branch": 1, "at": "q = (1/11, 0, 0)", "equivalent_wavevectors": 4, "frequency_cm-1": 18, "speed_km_per_s": 3.4, "lifetime_ps": 460, "percent_of_heat": 3.8}, {"branch": 3, "at": "q = (0, 0, 1/5)", "equivalent_wavevectors": 2, "frequency_cm-1": 29, "speed_km_per_s": 5.1, "lifetime_ps": 290, "percent_of_heat": 3.1}, {"branch": 3, "at": "q = (1/11, 0, 1/5)", "equivalent_wavevectors": 8, "frequency_cm-1": 42, "speed_km_per_s": 5.2, "lifetime_ps": 83, "percent_of_heat": 2.9}, {"branch": 1, "at": "q = (1/11, 1/11, 0)", "equivalent_wavevectors": 4, "frequency_cm-1": 17, "speed_km_per_s": 2.4, "lifetime_ps": 600, "percent_of_heat": 2.2}, {"branch": 1, "at": "q = (2/11, 1/11, 1/5)", "equivalent_wavevectors": 16, "frequency_cm-1": 35, "speed_km_per_s": 2.8, "lifetime_ps": 120, "percent_of_heat": 1.8}], "heat_capacity_weighted_anharmonic_linewidth_percent_of_frequency": 0.68, "cubic_forces_at_classical_thermal_displacements_percent_of_harmonic": 17, "four_phonon_percent_of_heat_carrying_phonons_scattering": 8, "tunnelling_percent_of_conductivity": 1}, "ground_state": {"method": "r²SCAN+rVV10", "program": "dft", "energy_above_hull_meV_per_atom": 41, "magnetic_order": "none"}, "notes_on_the_results": {"notes": ["The conductivity would be 9% higher without four-phonon scattering, and unchanged in the relaxation-time approximation.", "Our own correction for the longest sound waves, which phono3py's mesh samples poorly, gives 14% of the conductivity.", "By the fitted force constants, the lowest optical mode at Γ is 78 cm⁻¹, moving the atoms mostly perpendicular to c, with 73% of its kinetic energy on Te and 23% on Al; and the lowest mode of the waves that double the cell, at q = (1/2, 1/2, 0), is 59 cm⁻¹, moving the atoms mostly perpendicular to c, with 69% of its kinetic energy on Te and 23% on Al.", "A separate calculation of its harmonic spectrum, by frozen waves, found no imaginary mode at its own wavevectors."]}, "run_times": {"this_property": ["Drawing of randomly displaced supercells: 1 s on 4 vCPUs (AMD EPYC).", "r²SCAN+rVV10 single point, 116 runs: from 6 s (24 atoms, 18 k-points) to 18 s (40 atoms, 16 k-points) on 16 vCPUs (AMD EPYC), summing to 19 min.", "r²SCAN+rVV10 single point, 28 runs (24 atoms): from 9 s to 14 s (both of those: 12 k-points) on 4 vCPUs (AMD EPYC), summing to 5.8 min.", "r²SCAN DFPT permittivity and Born charges with their ground state (8 atoms, 147 k-points, 8×8×8 k-mesh for the density and further k-points of its own for the field's response): 3.1 min on 4 vCPUs (AMD EPYC 7R32).", "phono3py and FourPhonon, phonon Boltzmann transport with three-phonon scattering and randomly sampled four-phonon processes, after a fit of force constants to given forces (8 atoms, 1,210 three-phonon q-points): 2.8 min on 16 vCPUs (Intel Xeon).", "Together these used 6.4 vCPU-hours."]}}